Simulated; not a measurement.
{"formula": "GaAlTeO6", "space_group": "P4_2nm", "property": "electric field gradients and quadrupole couplings", "method": {"name": "r²SCAN", "program": "dft", "known_error": "In our tests on 74 crystals, 83 quadrupole couplings of various elements lay typically 10% from the measured ones, and within 25% four times in five, though small ones can be far off."}, "notes": ["The gradients are for atoms at rest. Vzz is the tensor's principal value of largest size. A coupling is the size of eQVzz/h, for the isotope's tabulated quadrupole moment Q (Stone, IAEA, INDC(NDS)-0833, 2021). A site's number counts its element's sites in the structure's order.", "Spin–orbit coupling is left out, which can move the gradients at and beside Te. In our tests it moved some heavy elements' by next to nothing, and Bi's in Bi₂Se₃ by over half.", "The remaining notes are on the crystal's structure and ground state.", "The gap in r²SCAN is typically 20 to 30% too narrow, by our tests."], "caution": "Some of these results are doubtful; see the notes after them.", "values": {"sites": {"Ga": {"Vzz_1e21_V_per_m2": -1.79, "asymmetry": 0.99, "isotope": "69Ga", "quadrupole_coupling_size_MHz": 7.39, "highest_NQR_line_MHz": 4.26}, "Al": {"Vzz_1e21_V_per_m2": -0.69, "asymmetry": 0.01, "Vzz_axis": "along c", "isotope": "27Al", "quadrupole_coupling_size_MHz": 2.45, "highest_NQR_line_MHz": 0.736}, "Te": {"Vzz_1e21_V_per_m2": 4.04, "asymmetry": 0.86}, "O1": {"Vzz_1e21_V_per_m2": 11.5, "asymmetry": 0.93, "isotope": "17O", "quadrupole_coupling_size_MHz": 7.09, "highest_NQR_line_MHz": 1.9}, "O2": {"Vzz_1e21_V_per_m2": 11.5, "asymmetry": 0.88, "isotope": "17O", "quadrupole_coupling_size_MHz": 7.14, "highest_NQR_line_MHz": 1.93}, "O3": {"Vzz_1e21_V_per_m2": -11.7, "asymmetry": 0.96, "isotope": "17O", "quadrupole_coupling_size_MHz": 7.25, "highest_NQR_line_MHz": 1.93}}}, "structure": {"cell": {"a": 4.506, "c": 8.854}, "sites": [["Ga", "2a", 0, 0, 0], ["Al", "2a", 0, 0, 0.3303], ["Te", "2a", 0, 0, 0.6654], ["O", "4c", 0.1907, 0.1907, 0.4973], ["O", "4c", 0.1965, 0.1965, 0.1697], ["O", "4c", 0.1988, 0.1988, 0.8283]], "relaxed_in": "r²SCAN", "starting_structure": "a calculated one from the Alexandria database"}, "ground_state": {"method": "r²SCAN", "program": "dft", "energy_above_hull_meV_per_atom": 3, "magnetic_order": "none"}, "notes_on_the_results": {"notes": ["By Löwdin's projections, Al's p orbital along the axis of Vzz holds 0.42 electrons, and the two across it 0.42 each on average. These counts move charge from anions to cations, so they compare only between sites with like neighbours, and to about 0.03 electron. In our tests an imbalance of under 0.2 electron followed the gradient poorly.", "Where the asymmetry is near 1, Vzz's sign and axis say little."]}, "run_times": {"this_property": ["r²SCAN single point with electric field gradients (18 atoms, 192 k-points): 17 s on 4 vCPUs (AMD EPYC).", "r²SCAN single point (18 atoms, 192 k-points): 34 s on 4 vCPUs (AMD EPYC).", "Together these used 3.4 vCPU-minutes."]}}